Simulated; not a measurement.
{"formula": "EuS", "space_group": "Fm-3m", "property": "the electronic and static permittivities, Born charges and optical vibrations at Γ", "method": {"name": "the dielectric response, starting from the crystal as relaxed in PBE0", "program": "our DFT code", "as_run": ["Our DFT code calculated the response to a field and the vibrations at Γ by perturbation theory in PBE0, for the relaxed crystal, in its magnetic order."], "in_general": "Perturbation theory gives the electronic permittivity and, except in most magnets, the Born charges. Where it can't take the ground state's functional, another stands in. Harmonic vibrations give the ions' part. Against measurements, r²SCAN's electronic permittivity was typically 5% off (HSE06's 2%), at worst 31% high or 66% low, and the top frequency 3%. Across 120 crystals, r²SCAN's static permittivity was typically 4% off below 20, and 21% above. Our DFT code gives the electrons' response and force constants. A repeat uses VASP. Our own scripts take slopes where runs give only forces or Berry phases, impose symmetry and sum rules, find the modes, and apply Gonze and Lee's formulas."}, "caution": "Some of these results are doubtful; see the notes after them.", "structure": {"cell": {"a": 5.974}, "sites": [["Eu", "4a", 0, 0, 0], ["S", "4b", 0.5, 0.5, 0.5]], "relaxed_in": "PBE0", "starting_structure": "a measured one from the Crystallography Open Database"}, "values": {"electronic_permittivity": null, "static_permittivity": null, "refractive_index": null, "birefringence": null, "lowest_optical_vibration_at_Γ_in_cm⁻¹": null, "highest_vibration_at_Γ_without_the_longitudinal_shift_in_cm⁻¹": null, "highest_vibration_at_Γ_with_the_longitudinal_shift_in_cm⁻¹": null}, "notes_on_the_results": {"notes": ["Our DFT code calculated the response to a field and the vibrations at Γ by perturbation theory in PBE0, for the relaxed crystal, in its magnetic order.", "This tool's values are printed only as calculated, and are too unsure to count as results. The response to a field didn't converge with the k-points of our usual mesh, nor with those of a finer one.", "Electronic permittivity ε∞, with the ions held: 5.73. Well below the gap and above the vibrations, the mean gives a refractive index of 2.393.", "Born charges in e, as means over directions: Eu +2.54, S −2.54.", "Static permittivity, with the ions free and the cell held: 13.6. The ions' part comes from the vibration at 169 cm⁻¹, whose kinetic energy is 83% S and 17% Eu.", "Optical vibrations at Γ, without the longitudinal shift, in cm⁻¹: 169* (×3). Those marked * are infrared-active. With the field that a long polar wave brings, the highest frequency in any direction is 260 cm⁻¹."], "on_the_method": {"caveats": ["This tool's values are printed only as calculated, and are too unsure to count as results."]}}, "run_times": {"this_calculation": ["Our DFT code, PBE0 DFPT Γ-point phonons with their ground state (2 atoms, 9×9×9 k-mesh, spin-polarised): 1.9 min on 32 vCPUs (AMD EPYC).", "Our DFT code, PBE0 single point (2 atoms, 5×5×5 k-mesh, spin-polarised): 11 s on 16 vCPUs (Intel Xeon).", "Our DFT code, PBE0 DFPT permittivity and Born charges with their ground state (2 atoms, 5×5×5 k-mesh, spin-polarised): 29 s on 16 vCPUs (Intel Xeon).", "Our DFT code, PBE0 DFPT permittivity and Born charges with their ground state (2 atoms, 8×8×8 k-mesh, spin-polarised): 79 s on 32 vCPUs (Intel Xeon).", "Together these used 1.9 vCPU-hours."]}}